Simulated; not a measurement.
{"formula": "YSiS3", "space_group": "P2_1/c", "property": "elastic stiffness", "method": {"name": "r²SCAN, from the stresses under strains of about 1% with the atoms relaxed, at 0 K", "program": "dft", "known_error": "In our tests of r²SCAN on semiconductors and insulators without moments, the bulk modulus was typically 6% from the measured one (167 crystals), and the shear modulus 4%, mostly too high (57)."}, "notes": ["The constants are the independent ones, in Voigt's notation, with x along a and y in the plane of a and b.", "The first three moduli are a polycrystal's, as Hill's means of Reuss's and Voigt's bounds, and they give the sound speeds and the Debye temperature. The hydrostatic bulk modulus is a single crystal's, in the limit of zero pressure. The minimum conductivity is Cahill's estimate of what vibrations alone would carry in the same solid fully disordered, at high temperature, and isn't the crystal's.", "An elastically stable crystal can still have unstable vibrations.", "The remaining notes are on the crystal's structure and ground state.", "The gap in r²SCAN is typically 20 to 30% too narrow, by our tests."], "values": {"bulk_modulus_GPa": 54.1, "shear_modulus_GPa": 25.7, "young_modulus_GPa": 66.6, "poisson_ratio": 0.29, "elastically_stable": true, "elastic_constants_GPa": {"C11": 90.5, "C12": 40.5, "C13": 34.4, "C22": 105, "C23": 50.6, "C33": 60.8, "C44": 32.9, "C55": 26.3, "C66": 36.5, "C15": -1.2, "C25": -4.9, "C35": 4.5, "C46": 3.0}, "density_g_per_cm3": 3.31, "hydrostatic_bulk_modulus_GPa": 51.7, "bulk_modulus_bounds_GPa": [51.7, 56.4], "shear_modulus_bounds_GPa": [23.6, 27.9], "universal_anisotropy_index": 1.0, "bulk_over_shear_modulus": 2.1, "young_moduli_along_x_y_z_GPa": [68.6, 58.8, 31.8], "linear_compressibilities_along_x_y_z_per_TPa": [5.8, 1.35, 12.2], "longitudinal_sound_speed_km_per_s": 5.17, "transverse_sound_speed_km_per_s": 2.79, "mean_sound_speed_km_per_s": 3.11, "debye_temperature_K": 334, "minimum_lattice_thermal_conductivity_W_per_m_K": 0.78}, "structure": {"cell": {"a": 6.489, "b": 7.182, "c": 10.977, "beta": 123.32}, "sites": [["Y", "4e", 0.2095, 0.1255, 0.2532], ["Si", "4e", 0.148, 0.6059, 0.067], ["S", "4e", 0.0684, 0.1767, 0.9247], ["S", "4e", 0.2817, 0.6901, 0.9382], ["S", "4e", 0.4164, 0.0221, 0.765]], "relaxed_in": "r²SCAN", "starting_structure": "a calculated one from the Alexandria database"}, "ground_state": {"method": "r²SCAN", "program": "dft", "energy_above_hull_meV_per_atom": 32, "magnetic_order": "none"}, "run_times": {"this_property": ["r²SCAN relaxation in a fixed cell for the elastic constants, 9 runs (20 atoms, 48 k-points): from 10 s (3 steps) to 21 s (6 steps) on 16 vCPUs, summing to 2.5 min."]}}